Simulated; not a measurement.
{"formula": "CaW2O6", "space_group": "P1", "property": "Bader charges", "method": {"name": "r²SCAN+U (U = 3 eV on W), with Bader's analysis of the density", "program": "our DFT code", "known_error": "In our tests on over 100 crystals, our DFT code's and VASP's mean charges of an element differed by 0.01 e in the median, and by about 0.3 e at most, in perchlorates, where our DFT code's match a calculation with all the electrons."}, "notes": ["Sites are numbered by element in the order of the structure's list, and are given only where an element's atoms differ by 0.05 e or more.", "A Bader charge is not an oxidation state: in a salt it's usually smaller, and in an alloy it also counts how the atoms share the space.", "Our own script averages the atoms' charges, and gives any maximum of the density on a bond between two like atoms of a non-metal or metalloid to those atoms.", "The values leave out spin–orbit coupling.", "The remaining notes are on the crystal's structure and ground state.", "The gap in r²SCAN+U may be too narrow, but a U on Mo or W can also open a gap in a crystal that is really a metal.", "The magnetic orders were compared without spin–orbit coupling, which is strong on W, and can change which is lowest.", "r²SCAN+U can choose the wrong magnetic order, or give one to a crystal that really has none."], "structure": {"cell": {"a": 5.414, "b": 5.491, "c": 7.646, "alpha": 89.91, "beta": 90.08, "gamma": 89.99}, "sites": [["Ca", "1a", 0, 0, 0], ["Ca", "1a", 0.4984, 0.4232, 0.4998], ["W", "1a", 0.4887, 0.9564, 0.7489], ["W", "1a", 0.4904, 0.9612, 0.2492], ["W", "1a", 0.9884, 0.4695, 0.2487], ["W", "1a", 0.9897, 0.4641, 0.7498], ["O", "1a", 0.0604, 0.4743, 0.4964], ["O", "1a", 0.2023, 0.7524, 0.2111], ["O", "1a", 0.2061, 0.7513, 0.7887], ["O", "1a", 0.2746, 0.235, 0.2205], ["O", "1a", 0.2762, 0.2298, 0.7813], ["O", "1a", 0.4307, 0.9766, 0.5033], ["O", "1a", 0.5643, 0.948, 0.997], ["O", "1a", 0.6924, 0.6824, 0.7098], ["O", "1a", 0.6962, 0.6838, 0.2901], ["O", "1a", 0.7664, 0.1808, 0.723], ["O", "1a", 0.7669, 0.1872, 0.2792], ["O", "1a", 0.9345, 0.4529, 0.0035]], "relaxed_in": "r²SCAN+U (U = 3 eV on W)", "starting_structure": "a calculated one from the Materials Project"}, "values": {"mean_charges_e": {"Ca": 1.62, "W": 2.9, "O": -1.24}, "charges_of_unlike_sites_e": {"W1": 3.12, "W2": 2.95, "W3": 2.86, "W4": 2.68}, "mean_basin_volumes_Å3": {"Ca": 11.5, "W": 9.6, "O": 13.6}}, "ground_state": {"method": "r²SCAN+U", "program": "our DFT code", "energy_above_hull_meV_per_atom": 101, "magnetic_order": "antiferromagnetic"}, "notes_on_the_results": {"notes": ["The remaining notes are on the crystal's structure and ground state.", "The crystal's structure is within 0.1 Å of space group Pmn2_1."]}, "run_times": {"this_property": ["Our DFT code, r²SCAN+U single point with Bader charges (36 atoms, 100 k-points, spin-polarised): 4.3 min on 16 vCPUs (AMD EPYC)."]}}